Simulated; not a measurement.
{"formula": "Co2TaSe3", "space_group": "P2_1/m", "property": "band gap", "method": {"name": "HSE06, without phonons or spin–orbit coupling", "program": "dft", "known_error": "In our tests on 44 magnetic insulators of 3d metals, HSE06 missed the measured gap, mostly an edge of absorption, by 0.7 eV on average, and was usually too wide."}, "notes": ["Whether the gap is direct is judged in the zone of the magnetic cell, which is twice as large as the crystal's primitive cell and folds its bands.", "HSE06 can open a false gap in a magnetic chalcogenide, pnictide or intermetallic compound of V, Cr, Fe, Co or Ni that is really a metal, or make a real gap far too wide: in one of our tests three times the measured one.", "HSE06 with spin–orbit coupling isn't set up here for magnets.", "Spin–orbit coupling, which is left out, may change this gap.", "The remaining notes are on the crystal's structure and ground state.", "r²SCAN+rVV10 can give a metal moments that are too large, or that the real one lacks, and can choose the wrong order.", "r²SCAN puts the magnetic metals Cr, Fe and Co too low in energy beside many of their compounds, so this crystal's energy above the hull may be too high."], "caution": "Some of these results are doubtful; see the notes after them.", "structure": {"cell": {"a": 6.977, "b": 3.612, "c": 9.619, "beta": 103.17}, "sites": [["Co", "2e", 0.0447, 0.25, 0.4283], ["Co", "2e", 0.6114, 0.25, 0.0843], ["Ta", "2e", 0.2066, 0.25, 0.7006], ["Se", "2e", 0.5637, 0.25, 0.8266], ["Se", "2e", 0.7252, 0.25, 0.4919], ["Se", "2e", 0.9617, 0.25, 0.171]], "relaxed_in": "r²SCAN+rVV10", "starting_structure": "a calculated one from the Alexandria database"}, "values": {"band_gap_eV": 0.11, "gap_type": "indirect, but nearly direct", "least_direct_gap_eV": 0.12, "band_gap_with_spin_orbit_eV": null}, "ground_state": {"method": "r²SCAN+rVV10", "program": "dft", "energy_above_hull_meV_per_atom": 75, "band_gap_eV": 0.0, "band_gap_with_spin_orbit_eV": 0.0, "magnetic_order": "antiferromagnetic", "kind_of_order_is_decided_in_this_method": false}, "notes_on_the_results": {"notes": ["HSE06's state is the lower of two that were found with the d or f orbitals filled differently, by 2 meV per atom.", "The remaining notes are on the crystal's structure and ground state.", "The magnetic order is undecided, since the lowest states are too close to rank with confidence.", "Against the structure on which the magnetic orders were first compared, the lowest one's relaxation strains the crystal by up to 1.7% and shifts atoms by up to 0.15 Å.", "The ground state's bands, in r²SCAN+rVV10, touch or overlap only slightly, and that functional can close a real gap."]}, "run_times": {"this_property": ["HSE06 single point with band energies, 5 runs (24 atoms, 36 k-points, spin-polarised): from 2.9 min (bands at 11 k-points) to 6.7 min (bands at 8 k-points) on 32 vCPUs (Intel Xeon), summing to 24 min.", "PBEsol+U single point, 7 runs (24 atoms, 6 k-points, spin-polarised): 18 to 54 s each on 4 vCPUs (Intel Xeon), summing to 4.2 min.", "PBEsol+U search for the lowest filling of the orbitals (24 atoms, 6 k-points, spin-polarised, light settings): 14 min on 4 vCPUs (Intel Xeon).", "PBEsol+U single point (24 atoms, 6 k-points, spin-polarised): 2.0 min on 4 vCPUs (Intel Xeon).", "Together these used 14 vCPU-hours."]}}